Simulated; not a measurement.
{"formula": "CsAsIF3", "space_group": "C2/m", "property": "relaxed structure and formation energy", "method": {"name": "r²SCAN", "program": "dft", "known_error": "On oxides and halides in our tests, it missed measured formation enthalpies by 0.07 eV per atom and volumes by 1% on average. Its competing phases and elements may have used any of our builds. Put on one zero, their energies agreed within 0.13 meV per atom in nine of ten, but about one magnetic run in fifty ended in another state."}, "notes": ["A learned potential took the relaxation's first steps, and DFT finished it. No distortion of lower symmetry was looked for, except any that an order of spins or orbitals brings, so the crystal may be unstable against one.", "The values with spin–orbit coupling rest on a further run, with no atom moved. All the others leave it out.", "The hull is built from a list of measured and predicted phases of these elements, in the same method. Most of those were relaxed by a learned potential and then loosely by DFT, which in a few left the potential's cell as it was.", "A label such as F1 counts that element's sites, in the structure's order.", "The gap of a halide in r²SCAN is typically 25 to 35% too narrow, by our tests.", "With spin–orbit coupling a gap in r²SCAN is usually too narrow, so it needn't be nearer the real one than the gap without."], "caution": "Some of these results are doubtful; see the notes after them.", "structure": {"cell": {"a": 15.815, "b": 5.339, "c": 9.008, "beta": 122.59}, "sites": [["Cs", "4i", 0.0776, 0, 0.3145], ["As", "4i", 0.3092, 0, 0.894], ["I", "4i", 0.3472, 0, 0.293], ["F", "4i", 0.3076, 0, 0.6932], ["F", "8j", 0.0974, 0.2654, 0.0198]], "relaxed_in": "r²SCAN", "before_relaxation": {"source": "a guess, made by putting other elements into another crystal's structure, and relaxing or resizing it with learned potentials", "space_group": "P-1", "cell": {"a": 5.346, "b": 8.215, "c": 8.31, "alpha": 66.52, "beta": 74.17, "gamma": 81.19}, "sites": [["Cs", "2i", 0.1375, 0.1533, 0.1713], ["As", "2i", 0.3452, 0.2736, 0.5933], ["I", "2i", 0.251, 0.6097, 0.2057], ["F", "2i", 0.1603, 0.1644, 0.5235], ["F", "2i", 0.3341, 0.0807, 0.7974], ["F", "2i", 0.3626, 0.8077, 0.5184]]}}, "values": {"formation_energy_eV_per_atom": -2.156, "energy_above_hull_meV_per_atom": 0, "cohesive_energy_eV_per_atom": 3.4, "band_gap_eV": 3.58, "gap_is_direct": true, "least_direct_gap_eV": 3.58, "density_g_per_cm3": 4.06, "volume_Å3_per_atom": 26.7, "magnetic_order": "none", "formation_energy_with_spin_orbit_eV_per_atom": -2.151, "band_gap_with_spin_orbit_eV": 3.48, "least_direct_gap_with_spin_orbit_eV": 3.48, "dimensions_of_bonding": 3, "is_polar": false, "nearest_neighbours_Å": {"As–F": 1.77, "Cs–F": 3.12, "As–I": 3.31}, "neighbours": {"Cs": "7 F at 3.12 to 3.39 Å and 5 I (2 at 4.06, 1 at 4.37 and 2 at 4.44 Å)", "As": "3 F (2 at 1.77 and 1 at 1.80 Å) and 3 I (1 at 3.31 and 2 at 3.40 Å) [AsF₃ trigonal pyramid]", "I": "3 As (1 at 3.31 and 2 at 3.40 Å) and 5 Cs (2 at 4.06, 1 at 4.37 and 2 at 4.44 Å)", "F1": "1 As at 1.80 Å and 3 Cs (2 at 3.25 and 1 at 3.39 Å)", "F2": "1 As at 1.77 Å and 2 Cs at 3.12 and 3.17 Å"}, "shortest_distances_of_other_pairs_Å": {"Cs–As": 4.18}, "lowest_mixture_of_other_formulas": [{"formula": "CsAsF4", "space_group": "P2_1", "share_of_atoms": 0.63, "formation_energy_eV_per_atom": -2.581, "structure_is_from": "the Materials Project"}, {"formula": "Cs3As2I9", "space_group": "P6_3/mmc", "share_of_atoms": 0.259, "formation_energy_eV_per_atom": -0.939, "structure_is_by_analogy": true}, {"formula": "CsAs4F13", "space_group": "I-4", "share_of_atoms": 0.111, "formation_energy_eV_per_atom": -2.396, "structure_is_from": "the Materials Project"}], "energy_above_that_mixture_meV_per_atom": -22}, "notes_on_the_results": {"notes": ["The crystal's relaxation moved far from the starting structure.", "The crystal's relaxation began in space group P-1 with 12 atoms in the primitive cell, and ended within 0.03 Å of the higher symmetry of space group C2/m.", "Through its 3 I and 3 F, As shares edges with 2 As, and corners with 2 As (As–I–As 103°). That count leaves out Cs.", "The formation energy is relative to bcc Cs, black As (not its usual form), solid I₂ and F₂ molecules.", "No other structure of this formula was found to lie lower.", "No moments survive from a start with parallel spins.", "The band gap is direct, at the zone-boundary point k = (0, 0, 0.5). Here k is in the reciprocal axes of the conventional cell."]}, "run_times": {"relaxation_and_ground_state": ["The learned potential PET-MAD, first guess at the structure, which DFT may not use (12 atoms): 9 s on 4 vCPUs (AMD EPYC).", "r²SCAN single point, 2 runs (12 atoms): 5 s (24 k-points) and 9 s (36 k-points, spin-polarised) on 4 vCPUs (AMD EPYC).", "r²SCAN relaxation, 3 runs (12 atoms): from 4 s (36 k-points, 2 steps) to 13 s (120 k-points, 2 steps) on 16 vCPUs (AMD EPYC), summing to 26 s.", "r²SCAN single point with band energies, 2 runs (12 atoms, 36 k-points): 6 s (bands at 149 k-points) and 8 s (bands at 52 k-points) on 16 vCPUs (AMD EPYC).", "r²SCAN single point with band energies (12 atoms, 36 k-points, bands at 15 k-points): 15 s on 4 vCPUs (Intel Xeon).", "r²SCAN+SOC single point with band energies, 2 runs (12 atoms, 24 k-points): 8 s (with a search for the band edges over many further k-points) and 12 s (bands at 12 k-points) on 16 vCPUs.", "Together these used 19 vCPU-minutes."]}}